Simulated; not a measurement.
{"formula": "HgMnI2", "space_group": "R-3m", "property": "Bader charges", "method": {"name": "r²SCAN+U+rVV10 (U = 1.7 eV on Mn), with Bader's analysis of the density", "program": "our DFT code", "known_error": "In our tests on over 100 crystals, our DFT code's and VASP's mean charges of an element differed by 0.01 e in the median, and by about 0.3 e at most, in perchlorates, where our DFT code's match a calculation with all the electrons."}, "notes": ["A Bader charge is not an oxidation state: in a salt it's usually smaller, and in an alloy it also counts how the atoms share the space.", "Our own script averages the atoms' charges, and gives any maximum of the density on a bond between two like atoms of a non-metal or metalloid to those atoms.", "The values leave out spin–orbit coupling.", "The remaining notes are on the crystal's structure and ground state.", "In our tests on five chlorides and bromides, the gap in r²SCAN with a U was up to 1.5 eV too narrow.", "With spin–orbit coupling a gap in r²SCAN+U+rVV10 is usually too narrow, so it needn't be nearer the real one than the gap without.", "r²SCAN+U+rVV10 can choose the wrong magnetic order, or give one to a crystal that really has none."], "caution": "The crystal's structure or ground state is in some doubt; see the notes after the results.", "structure": {"cell": {"a": 4.092, "c": 28.787}, "sites": [["Hg", "3a", 0, 0, 0], ["Mn", "3b", 0, 0, 0.5], ["I", "6c", 0, 0, 0.2254]], "relaxed_in": "r²SCAN+U+rVV10 (U = 1.7 eV on Mn)", "starting_structure": "a calculated one from the Alexandria database"}, "values": {"mean_charges_e": {"Hg": -0.01, "Mn": 1.2, "I": -0.6}, "mean_basin_volumes_Å3": {"Hg": 42.9, "Mn": 13.4, "I": 41.4}}, "ground_state": {"method": "r²SCAN+U+rVV10", "program": "our DFT code", "energy_above_hull_meV_per_atom": 82, "magnetic_order": "antiferromagnetic"}, "notes_on_the_results": {"notes": ["The remaining notes are on the crystal's structure and ground state.", "The crystal's strongest bonds, judged by their lengths, formed layers before its relaxation, and now form a three-dimensional network."]}, "run_times": {"this_property": ["Our DFT code, r²SCAN+U+rVV10 single point with Bader charges (8 atoms, 169 k-points, spin-polarised): 62 s on 4 vCPUs (Intel Xeon)."]}}